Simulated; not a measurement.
{"formula": "Li6Si2O7", "space_group": "P-42_1m", "property": "effective masses", "method": {"name": "r²SCAN without spin–orbit coupling or phonons, as the bare bands' conductivity masses, averaged over each edge's carriers at 300 K", "program": "The DFT code and BoltzTraP2 26.3.1", "known_error": "We have no test on bands as narrow as its holes', whose masses depend strongly on the functional, and whose real carriers often hop as small polarons, while in our tests the electrons' masses of 12 semiconductors were 8% off HSE06's."}, "notes": ["A carrier's mass is the harmonic mean over directions.", "The distance to the next band is the least at one k-point, among the states within 0.1 eV of the edge.", "The remaining notes are on the crystal's structure and ground state.", "The gap in r²SCAN is typically 20 to 30% too narrow, by our tests."], "structure": {"cell": {"a": 7.693, "c": 4.83}, "sites": [["Li", "4e", 0.1109, 0.6109, 0.1854], ["Li", "8f", 0.0827, 0.136, 0.2036], ["Si", "4e", 0.3558, 0.8558, 0.3212], ["O", "2c", 0, 0.5, 0.8157], ["O", "4e", 0.3692, 0.8692, 0.656], ["O", "8f", 0.0985, 0.1635, 0.7897]], "relaxed_in": "r²SCAN", "starting_structure": "a measured one from the Crystallography Open Database"}, "values": {"electron_mass_mₑ": 0.66, "electron_masses_by_direction_mₑ": {"in the ab plane": 0.62, "along c": 0.76}, "electron_density_of_states_mass_mₑ": 0.65, "effective_density_of_conduction_states_at_300_K_per_cm3": 1.3e+19, "conduction_bottom_at": "Γ", "distance_to_the_next_conduction_band_eV": 2.08, "hole_mass_mₑ": 9.0, "hole_masses_by_direction_mₑ": {"in the ab plane": 14, "along c": 5.3}, "hole_density_of_states_mass_mₑ": 13, "effective_density_of_valence_states_at_300_K_per_cm3": 1.1e+21, "valence_top_at": "A", "distance_to_the_next_valence_band_eV": 0.0}, "ground_state": {"method": "r²SCAN", "program": "dft", "energy_above_hull_meV_per_atom": 16, "magnetic_order": "none"}, "notes_on_the_results": {"notes": ["Two bands meet at the valence top."]}, "run_times": {"this_property": ["r²SCAN single point with band energies, 5 runs (30 atoms, 45 k-points): from 12 s (bands at 30 k-points) to 32 s (bands at 320 k-points) on 16 vCPUs (AMD EPYC), summing to 1.9 min.", "BoltzTraP2, band interpolation and Boltzmann transport (30 atoms, 7 bands, 215 irreducible k-points): 4 s on 4 vCPUs (AMD EPYC).", "Together these used 31 vCPU-minutes."]}}